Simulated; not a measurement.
{"material": "rutile TiO₂ with 1 In for Ti and 1 V for Ti in 16 formula units, in the lowest arrangement found, stress-free", "wanted": "its energy against competing phases", "series": ["rutile TiO₂ with 1 M for Ti and 1 V for Ti in 16 formula units, in the lowest arrangement found, stress-free: M changes", "rutile TiO₂ with n times 1 In for Ti and 1 V for Ti, in the lowest arrangement found, stress-free: the share changes", "rutile TiO₂ with 1 In for Ti in 16 formula units, made neutral, in the lowest arrangement found, stress-free: what makes it neutral changes", "rutile TiO₂ with 1 In for Ti and 1 M for Ti in 16 formula units, in the lowest arrangement found, stress-free: M changes"], "method": "Plane-wave PAW DFT in VASP 6.6.1 (a patched build, r10), at 0 K and without spin, in a neutral periodic cell, Ti₁₄InVO₃₂. It has a cutoff of 600 eV, mostly the GW potentials, a correction for Pulay stress, and 8 k-points, moved a quarter of a step off Γ. The learned potential PET-MAD relaxed all 6 distinct arrangements of the added and missing atoms. It then searched for distortions from 190 shaken starts, and PBEsol relaxed its lowest 7 minima and went on from the lowest. The arrangements had two searches, of which the second and longer favoured symmetric ones, and replaced the first only if PBEsol put it 3 meV per formula unit lower. Each functional relaxed the atoms and the lattice itself, and went on downhill wherever a vibration at Γ was unstable, alone or with a strain, whose stiffness was taken from the learned potential. So only distortions with this cell's period were tried. Each other phase has its own search and relaxations, in a cell and on a k-mesh of its own. The α-PbO₂-type cell had no test of its vibrations in DFT. HSE06's energies are for the r²SCAN+rVV10 structures, as PBEsol's on a fine k-mesh plus the hybrid's change from it on a coarse one.", "definitions": "A formula unit is that of the undoped host, TiO₂, with its share of any added or missing atoms. Energies have no zero-point or thermal part, and no surfaces. A cell's framework is the bonds of the cations on Ti's sites, up to 1.3 times each one's mean length. The cell counts as its phase while it keeps most of the ideal framework's bonds, gains few others, and keeps roughly its shape, so it may be tilted, distorted, or rebuilt around a dopant. Coordinations are Hoppe's effective ones.", "known_errors": ["Against measurements, where the first method is judged by marks that were set beforehand.", "The enthalpy from undoped rutile to anatase, brookite and α-PbO₂-type TiO₂, in r²SCAN+rVV10, PBEsol, the LDA and HSE06: 3 changes are off by 169%, 287%, 240% and 305% of their mean size (mark 50%); the sign is right in 0, 0, 0 and 0 of 3 (mark 100%). That misses.", "Every method here puts undoped anatase, brookite and α-PbO₂-type TiO₂ below rutile, though all three are measured to lie above it.", "In four cases, finer k-meshes moved these energies by up to 1.5 meV per formula unit (6% of that difference), and HSE06's by up to 4 meV (1% of that one).", "A doped cell is one arrangement, and not an average over them. So the arrangement, and the cell's shape, can decide the sign of a change, and of a trend with the share.", "The learned potential slightly favours polar forms. Of the first 135 cells that were searched again from another seed, two ended lower, by 1 and 4 meV per formula unit. "], "the anatase phase's energy over the rutile one's, in meV per formula unit": {"r²SCAN+rVV10": 19.3, "PBEsol": -39.3, "LDA": -9.7, "HSE06": -72.4, "methods_agree_on_the_sign": "no"}, "the α-PbO₂-type phase's energy over the rutile one's, in meV per formula unit": {"r²SCAN+rVV10": -39.2, "PBEsol": -31.9, "LDA": -40.5, "HSE06": -19.8, "methods_agree_on_the_sign": "yes"}, "changes": {"from": "rutile TiO₂, stress-free", "the anatase phase's energy over the rutile one's, in meV per formula unit": {"r²SCAN+rVV10": 23.6, "PBEsol": 23.5, "LDA": 24.9, "HSE06": 18.9, "methods_agree_on_the_sign": "yes"}, "the α-PbO₂-type phase's energy over the rutile one's, in meV per formula unit": {"r²SCAN+rVV10": -12.6, "PBEsol": -9.5, "LDA": -12.0, "HSE06": -13.6, "methods_agree_on_the_sign": "yes"}}, "each_phase_in_r²SCAN+rVV10": {"rutile": {"space_group": "Cm", "a_b_c_A": [4.606, 4.606, 2.967], "volume_per_formula_unit_A3": 31.48, "mean_bond_A_and_coordination": {"Ti": [1.95, 5.8], "In": [2.11, 6.0], "V": [1.794, 4.3]}, "framework's_bonds": {"ideal": 96, "lost": 0, "new": 0}, "largest_shift_from_an_ideal_site_A": 0.24, "HSE06_gap_eV": 3.06}, "anatase": {"space_group": "P1", "a_b_c_A": [3.783, 3.789, 9.628], "volume_per_formula_unit_A3": 34.51, "mean_bond_A_and_coordination": {"Ti": [1.942, 5.8], "V": [1.81, 4.8], "In": [2.113, 5.9]}, "framework's_bonds": {"ideal": 96, "lost": 0, "new": 0}, "largest_shift_from_an_ideal_site_A": 0.38, "HSE06_gap_eV": 3.48}, "α-PbO₂-type": {"space_group": "P1", "a_b_c_A": [4.552, 5.526, 4.901], "volume_per_formula_unit_A3": 30.82, "mean_bond_A_and_coordination": {"Ti": [1.938, 5.5], "V": [1.802, 4.5], "In": [2.116, 5.9]}, "framework's_bonds": {"ideal": 96, "lost": 0, "new": 0}, "largest_shift_from_an_ideal_site_A": 0.21, "HSE06_gap_eV": 3.58}}, "run_times": ["a search with the learned potential PET-MAD, 3 runs (48 atoms): 112 to 202 s each on 16 vCPUs (Intel Xeon).", "a search with the learned potential PET-MAD, 3 runs (48 atoms): 188 to 571 s each on 32 vCPUs (AMD EPYC, Intel Xeon).", "PBEsol relaxation in VASP, 26 runs (48 atoms): 97 to 1,346 s each on 32 vCPUs (AMD EPYC, Intel Xeon).", "PBEsol forces on displaced atoms in VASP, 25 runs (48 atoms): 1,878 to 4,068 s each on 32 vCPUs (AMD EPYC, Intel Xeon).", "r²SCAN+rVV10 relaxation in VASP, 5 runs (48 atoms): 721 to 1,577 s each on 32 vCPUs (AMD EPYC).", "PBEsol permittivity and Born charges by perturbation theory in VASP, 3 runs (48 atoms): 2,232 to 4,992 s each on 32 vCPUs (AMD EPYC, Intel Xeon).", "r²SCAN+rVV10 forces on displaced atoms in VASP, 13 runs (48 atoms): 985 to 2,697 s each on 32 vCPUs (AMD EPYC, Intel Xeon).", "r²SCAN+rVV10 relaxation under constant forces in VASP, 4 runs (48 atoms): 2,280 to 3,317 s each on 32 vCPUs (AMD EPYC, Intel Xeon).", "r²SCAN+rVV10 levels on a fine mesh in VASP (48 atoms): 1,759 s on 32 vCPUs (AMD EPYC).", "PBEsol relaxation under constant forces in VASP, 4 runs (48 atoms): 438 to 1,251 s each on 32 vCPUs (AMD EPYC, Intel Xeon).", "PBEsol levels on a fine mesh in VASP, 4 runs (48 atoms): 929 to 1,361 s each on 32 vCPUs (AMD EPYC).", "LDA relaxation in VASP, 3 runs (48 atoms): 297 to 1,032 s each on 32 vCPUs (AMD EPYC).", "LDA forces on displaced atoms in VASP, 8 runs (48 atoms): 327 to 2,780 s each on 32 vCPUs (AMD EPYC, Intel Xeon).", "LDA permittivity and Born charges by perturbation theory in VASP (48 atoms): 3,885 s on 32 vCPUs (Intel Xeon).", "LDA relaxation under constant forces in VASP, 2 runs (48 atoms): 1,159 to 1,284 s each on 32 vCPUs (AMD EPYC).", "LDA levels on a fine mesh in VASP (48 atoms): 1,034 s on 32 vCPUs (AMD EPYC).", "HSE06 single point in VASP, 3 runs (48 atoms): 1,562 to 2,548 s each on 32 vCPUs (AMD EPYC).", "dielectric-dependent hybrid single point in VASP (48 atoms): 1,736 s on 32 vCPUs (AMD EPYC)."]}